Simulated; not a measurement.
{"formula": "La3Re2O9", "space_group": "P-1", "property": "elastic stiffness", "method": {"name": "r²SCAN, from the stresses under strains of about 1% with the atoms relaxed, at 0 K", "program": "dft", "known_error": "In our tests of r²SCAN on semiconductors and insulators without moments, the bulk modulus was typically 6% from the measured one (167 crystals), and the shear modulus 4%, mostly too high (57)."}, "notes": ["The constants are the independent ones, in Voigt's notation, with x along a and y in the plane of a and b.", "The first three moduli are a polycrystal's, as Hill's means of Reuss's and Voigt's bounds, and they give the sound speeds and the Debye temperature. The hydrostatic bulk modulus is a single crystal's, in the limit of zero pressure. The minimum conductivity is Cahill's estimate of what vibrations alone would carry in the same solid fully disordered, at high temperature, and isn't the crystal's.", "An elastically stable crystal can still have unstable vibrations.", "The values leave out spin–orbit coupling."], "caution": "The crystal's structure or ground state is in some doubt; see the notes after the results.", "values": {"bulk_modulus_GPa": 144, "shear_modulus_GPa": 61.5, "young_modulus_GPa": 162, "poisson_ratio": 0.31, "elastically_stable": true, "elastic_constants_GPa": {"C11": 247, "C12": 101, "C13": 107, "C22": 195, "C23": 107, "C33": 230, "C44": 61.3, "C55": 67.9, "C66": 64.5, "C14": -9.4, "C15": -1.4, "C16": 1.4, "C24": -8.7, "C25": 1.0, "C26": -3.3, "C34": 5.5, "C35": 8.2, "C36": 0.3, "C45": 1.2, "C46": -6.5, "C56": -5.2}, "density_g_per_cm3": 7.95, "hydrostatic_bulk_modulus_GPa": 143, "bulk_modulus_bounds_GPa": [143, 145], "shear_modulus_bounds_GPa": [60.6, 62.5], "universal_anisotropy_index": 0.17, "bulk_over_shear_modulus": 2.34, "young_moduli_along_x_y_z_GPa": [177, 130, 154], "linear_compressibilities_along_x_y_z_per_TPa": [1.95, 3.03, 2.03], "longitudinal_sound_speed_km_per_s": 5.33, "transverse_sound_speed_km_per_s": 2.78, "mean_sound_speed_km_per_s": 3.11, "debye_temperature_K": 385, "minimum_lattice_thermal_conductivity_W_per_m_K": 1.0}, "structure": {"cell": {"a": 5.674, "b": 6.87, "c": 11.158, "alpha": 77.57, "beta": 75.65, "gamma": 69.14}, "sites": [["La", "2i", 0.0043, 0.2229, 0.2691], ["La", "2i", 0.2244, 0.1632, 0.8824], ["La", "2i", 0.2819, 0.5944, 0.3811], ["Re", "2i", 0.3574, 0.1211, 0.5701], ["Re", "2i", 0.49, 0.6103, 0.9096], ["O", "2i", 0.068, 0.1145, 0.7099], ["O", "2i", 0.1175, 0.2518, 0.4608], ["O", "2i", 0.1476, 0.8103, 0.9356], ["O", "2i", 0.1806, 0.5098, 0.1884], ["O", "2i", 0.3029, 0.4152, 0.5904], ["O", "2i", 0.3602, 0.4797, 0.8162], ["O", "2i", 0.3723, 0.8221, 0.576], ["O", "2i", 0.3885, 0.1725, 0.0727], ["O", "2i", 0.416, 0.9402, 0.3144]], "relaxed_in": "r²SCAN", "starting_structure": "a measured one from the Crystallography Open Database"}, "ground_state": {"method": "r²SCAN", "program": "dft", "energy_above_hull_meV_per_atom": 0, "magnetic_order": "none"}, "notes_on_the_results": {"notes": ["The remaining notes are on the crystal's structure and ground state.", "In r²SCAN, a gap as narrow as this crystal's is often half the real one, or less."]}, "run_times": {"this_property": ["r²SCAN relaxation in a fixed cell for the elastic constants, 12 runs (28 atoms, 540 k-points): from 7.5 min (8 steps) to 23 min (7 steps) on 16 vCPUs, summing to 2.6 h."]}}